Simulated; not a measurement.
{"formula": "Rb2KHoF6", "space_group": "P2_1/c", "property": "infrared spectrum", "method": {"name": "r²SCAN, from the harmonic vibrations at Γ and the Born charges", "program": "our DFT code", "known_error": "In our tests of r²SCAN on 200 measured infrared and Raman lines of 41 crystals, half of the frequencies were within 1.6% and nine in ten within 7%, soft ones worst, but no intensity was compared with a measurement; none of those tests used our PAW files with 4f in the core."}, "notes": ["By symmetry, the optical modes are 12Ag + 12Bg, seen in Raman spectra alone; and 17Au + 16Bu, seen in infrared spectra alone.", "Only a few kinds of bond are examined in naming a mode's motion, so it may also stretch others.", "The lines are at their harmonic, transverse frequencies. Stability away from Γ wasn't calculated. Intensities are areas, averaged over directions and for a mole of the formula as it's written. A relative one has the largest as 100, and is null where symmetry forbids the line. Brackets give the direction of the field that is absorbed. Only the main shares of the kinetic energy are given.", "The remaining notes are on the crystal's structure and ground state.", "Ho is calculated as trivalent, with its 4f electrons held in the core, so their moment and levels are left out. Its PAW file is pslibrary's, regenerated with an added f projector that was set by agreement with VASP.", "The gap in r²SCAN is usually too narrow, but the 4f levels that are left out, above all Pr's and Tb's, can really lie inside a wide gap, and make the real one narrower still."], "caution": "Some of these results are doubtful; see the notes after them.", "structure": {"cell": {"a": 6.458, "b": 6.621, "c": 11.185, "beta": 124.97}, "sites": [["Rb", "4e", 0.2357, 0.0447, 0.7485], ["K", "2a", 0, 0, 0], ["Ho", "2d", 0.5, 0, 0.5], ["F", "4e", 0.1911, 0.1859, 0.4591], ["F", "4e", 0.2656, 0.7356, 0.4471], ["F", "4e", 0.3628, 0.0358, 0.2743]], "relaxed_in": "r²SCAN", "starting_structure": "a calculated one from the Open Quantum Materials Database"}, "values": {"infrared_active_lines": 33, "strongest_line_cm-1": 376, "its_intensity_km_per_mol": 314, "total_intensity_km_per_mol": 1773, "highest_polar_longitudinal_frequency_cm-1": 441, "lines": [{"frequency_cm-1": 36, "symmetry": "Au (∥ b)", "relative_intensity": 0, "raman_active": false, "kinetic_energy": "Rb 36%, Ho 35%, F 27%", "motion": "shifts HoF₆ groups"}, {"frequency_cm-1": 47, "symmetry": "Bu (⊥ b)", "relative_intensity": 5, "raman_active": false, "kinetic_energy": "Ho 46%, F 31%, Rb 20%", "motion": "shifts HoF₆ groups"}, {"frequency_cm-1": 52, "symmetry": "Ag", "relative_intensity": null, "raman_active": true, "kinetic_energy": "F 71%, Rb 29%", "motion": "turns HoF₆ groups"}, {"frequency_cm-1": 55, "symmetry": "Bg", "relative_intensity": null, "raman_active": true, "kinetic_energy": "Rb 51%, F 49%"}, {"frequency_cm-1": 55, "symmetry": "Ag", "relative_intensity": null, "raman_active": true, "kinetic_energy": "Rb 72%, F 28%"}, {"frequency_cm-1": 59, "symmetry": "Au (∥ b)", "relative_intensity": 1, "raman_active": false, "kinetic_energy": "Rb 82%"}, {"frequency_cm-1": 66, "symmetry": "Au (∥ b)", "relative_intensity": 0, "raman_active": false, "kinetic_energy": "Ho 62%, F 23%", "motion": "shifts HoF₆ groups"}, {"frequency_cm-1": 67, "symmetry": "Ag", "relative_intensity": null, "raman_active": true, "kinetic_energy": "Rb 91%"}, {"frequency_cm-1": 68, "symmetry": "Bu (⊥ b)", "relative_intensity": 10, "raman_active": false, "kinetic_energy": "Rb 68%, F 23%"}, {"frequency_cm-1": 73, "symmetry": "Bg", "relative_intensity": null, "raman_active": true, "kinetic_energy": "Rb 86%"}, {"frequency_cm-1": 77, "symmetry": "Bu (⊥ b)", "relative_intensity": 8, "raman_active": false, "kinetic_energy": "Rb 48%, Ho 25%"}, {"frequency_cm-1": 77, "symmetry": "Bg", "relative_intensity": null, "raman_active": true, "kinetic_energy": "F 68%, Rb 32%", "motion": "turns HoF₆ groups"}, {"frequency_cm-1": 78, "symmetry": "Au (∥ b)", "relative_intensity": 2, "raman_active": false, "kinetic_energy": "Rb 51%, F 23%"}, {"frequency_cm-1": 82, "symmetry": "Bu (⊥ b)", "relative_intensity": 16, "raman_active": false, "kinetic_energy": "Rb 43%, F 41%"}, {"frequency_cm-1": 82, "symmetry": "Bg", "relative_intensity": null, "raman_active": true, "kinetic_energy": "Rb 50%, F 50%"}, {"frequency_cm-1": 93, "symmetry": "Au (∥ b)", "relative_intensity": 11, "raman_active": false, "kinetic_energy": "Rb 62%, Ho 18%"}, {"frequency_cm-1": 97, "symmetry": "Bg", "relative_intensity": null, "raman_active": true, "kinetic_energy": "Rb 53%, F 47%"}, {"frequency_cm-1": 100, "symmetry": "Ag", "relative_intensity": null, "raman_active": true, "kinetic_energy": "Rb 73%, F 27%"}, {"frequency_cm-1": 101, "symmetry": "Au (∥ b)", "relative_intensity": 0, "raman_active": false, "kinetic_energy": "F 84%", "motion": "bends HoF₆ groups"}, {"frequency_cm-1": 105, "symmetry": "Ag", "relative_intensity": null, "raman_active": true, "kinetic_energy": "F 77%, Rb 23%", "motion": "turns HoF₆ groups"}, {"frequency_cm-1": 114, "symmetry": "Au (∥ b)", "relative_intensity": 6, "raman_active": false, "kinetic_energy": "F 47%, K 41%"}, {"frequency_cm-1": 117, "symmetry": "Bu (⊥ b)", "relative_intensity": 3, "raman_active": false, "kinetic_energy": "F 68%", "motion": "bends HoF₆ groups"}, {"frequency_cm-1": 123, "symmetry": "Au (∥ b)", "relative_intensity": 0, "raman_active": false, "kinetic_energy": "F 88%", "motion": "bends HoF₆ groups"}, {"frequency_cm-1": 127, "symmetry": "Bu (⊥ b)", "relative_intensity": 6, "raman_active": false, "kinetic_energy": "F 63%, K 22%", "motion": "bends HoF₆ groups"}, {"frequency_cm-1": 132, "symmetry": "Ag", "relative_intensity": null, "raman_active": true, "kinetic_energy": "F 89%", "motion": "turns HoF₆ groups"}, {"frequency_cm-1": 132, "symmetry": "Bu (⊥ b)", "relative_intensity": 8, "raman_active": false, "kinetic_energy": "F 60%", "motion": "bends HoF₆ groups"}, {"frequency_cm-1": 133, "symmetry": "Bg", "relative_intensity": null, "raman_active": true, "kinetic_energy": "F 78%, Rb 22%", "motion": "turns HoF₆ groups"}, {"frequency_cm-1": 146, "symmetry": "Bu (⊥ b)", "relative_intensity": 12, "raman_active": false, "kinetic_energy": "K 53%, F 31%"}, {"frequency_cm-1": 149, "symmetry": "Au (∥ b)", "relative_intensity": 0, "raman_active": false, "kinetic_energy": "K 47%, F 42%"}, {"frequency_cm-1": 151, "symmetry": "Bu (⊥ b)", "relative_intensity": 22, "raman_active": false, "kinetic_energy": "K 52%, F 30%, Ho 16%"}, {"frequency_cm-1": 153, "symmetry": "Au (∥ b)", "relative_intensity": 3, "raman_active": false, "kinetic_energy": "K 48%, F 30%"}, {"frequency_cm-1": 166, "symmetry": "Au (∥ b)", "relative_intensity": 49, "raman_active": false, "kinetic_energy": "F 76%, K 20%", "motion": "bends HoF₆ groups"}, {"frequency_cm-1": 173, "symmetry": "Au (∥ b)", "relative_intensity": 8, "raman_active": false, "kinetic_energy": "F 41%, K 38%, Ho 21%", "motion": "bends HoF₆ groups"}, {"frequency_cm-1": 178, "symmetry": "Bu (⊥ b)", "relative_intensity": 20, "raman_active": false, "kinetic_energy": "F 78%, K 19%", "motion": "bends HoF₆ groups"}, {"frequency_cm-1": 180, "symmetry": "Ag", "relative_intensity": null, "raman_active": true, "kinetic_energy": "F 98%", "motion": "bends HoF₆ groups"}, {"frequency_cm-1": 187, "symmetry": "Bu (⊥ b)", "relative_intensity": 14, "raman_active": false, "kinetic_energy": "F 45%, K 40%"}, {"frequency_cm-1": 191, "symmetry": "Bu (⊥ b)", "relative_intensity": 40, "raman_active": false, "kinetic_energy": "F 59%, K 23%, Ho 18%", "motion": "bends HoF₆ groups"}, {"frequency_cm-1": 196, "symmetry": "Bu (⊥ b)", "relative_intensity": 6, "raman_active": false, "kinetic_energy": "F 53%, K 24%, Ho 18%", "motion": "bends HoF₆ groups"}, {"frequency_cm-1": 201, "symmetry": "Bg", "relative_intensity": null, "raman_active": true, "kinetic_energy": "F 96%", "motion": "bends HoF₆ groups"}, {"frequency_cm-1": 203, "symmetry": "Au (∥ b)", "relative_intensity": 0, "raman_active": false, "kinetic_energy": "F 54%, K 29%, Ho 16%", "motion": "bends HoF₆ groups"}, {"frequency_cm-1": 207, "symmetry": "Ag", "relative_intensity": null, "raman_active": true, "kinetic_energy": "F 100%", "motion": "bends HoF₆ groups"}, {"frequency_cm-1": 208, "symmetry": "Bg", "relative_intensity": null, "raman_active": true, "kinetic_energy": "F 99%", "motion": "bends HoF₆ groups"}, {"frequency_cm-1": 209, "symmetry": "Ag", "relative_intensity": null, "raman_active": true, "kinetic_energy": "F 100%", "motion": "bends HoF₆ groups"}, {"frequency_cm-1": 231, "symmetry": "Bg", "relative_intensity": null, "raman_active": true, "kinetic_energy": "F 100%", "motion": "bends HoF₆ groups"}, {"frequency_cm-1": 239, "symmetry": "Au (∥ b)", "relative_intensity": 0, "raman_active": false, "kinetic_energy": "F 67%, K 24%", "motion": "bends HoF₆ groups"}, {"frequency_cm-1": 369, "symmetry": "Bu (⊥ b)", "relative_intensity": 39, "raman_active": false, "kinetic_energy": "F 86%", "motion": "stretches Ho–F antisymmetrically"}, {"frequency_cm-1": 370, "symmetry": "Au (∥ b)", "relative_intensity": 94, "raman_active": false, "kinetic_energy": "F 86%", "motion": "stretches Ho–F antisymmetrically"}, {"frequency_cm-1": 376, "symmetry": "Bu (⊥ b)", "relative_intensity": 100, "raman_active": false, "kinetic_energy": "F 86%", "motion": "stretches Ho–F antisymmetrically"}, {"frequency_cm-1": 379, "symmetry": "Au (∥ b)", "relative_intensity": 12, "raman_active": false, "kinetic_energy": "F 86%", "motion": "stretches Ho–F antisymmetrically"}, {"frequency_cm-1": 380, "symmetry": "Bu (⊥ b)", "relative_intensity": 65, "raman_active": false, "kinetic_energy": "F 86%", "motion": "stretches Ho–F antisymmetrically"}, {"frequency_cm-1": 386, "symmetry": "Ag", "relative_intensity": null, "raman_active": true, "kinetic_energy": "F 100%", "motion": "stretches Ho–F antisymmetrically"}, {"frequency_cm-1": 390, "symmetry": "Bg", "relative_intensity": null, "raman_active": true, "kinetic_energy": "F 100%", "motion": "stretches Ho–F antisymmetrically"}, {"frequency_cm-1": 391, "symmetry": "Au (∥ b)", "relative_intensity": 0, "raman_active": false, "kinetic_energy": "F 83%, Ho 17%", "motion": "stretches Ho–F antisymmetrically"}, {"frequency_cm-1": 393, "symmetry": "Ag", "relative_intensity": null, "raman_active": true, "kinetic_energy": "F 100%", "motion": "stretches Ho–F antisymmetrically"}, {"frequency_cm-1": 420, "symmetry": "Bg", "relative_intensity": null, "raman_active": true, "kinetic_energy": "F 100%", "motion": "stretches Ho–F antisymmetrically"}, {"frequency_cm-1": 478, "symmetry": "Bg", "relative_intensity": null, "raman_active": true, "kinetic_energy": "F 100%", "motion": "stretches Ho–F symmetrically"}, {"frequency_cm-1": 479, "symmetry": "Ag", "relative_intensity": null, "raman_active": true, "kinetic_energy": "F 100%", "motion": "stretches Ho–F symmetrically"}]}, "ground_state": {"method": "r²SCAN", "program": "our DFT code", "energy_above_hull_meV_per_atom": 0, "magnetic_order_without_4f_moments": "none"}, "notes_on_the_results": {"notes": ["The second strongest line, at 370 cm⁻¹, is 94% as strong as the strongest, so a small error could make them change places.", "The Born charges, as means over directions and each element's atoms, are 1.20 for Rb, 1.20 for K, 3.39 for Ho and −1.16 for F. A line's dipole needn't follow from the mean Born charges, since their principal values run from −1.67 to −0.86 for F."]}, "run_times": {"this_property": ["Our DFT code, r²SCAN DFPT Γ-point phonons, permittivity and Born charges with their ground state (20 atoms, 24 k-points): 13 min on 16 vCPUs (Intel Xeon)."]}}